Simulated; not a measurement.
{"formula": "Ta2GaB", "space_group": "P6_3/mmc", "property": "electric field gradients and quadrupole couplings", "method": {"name": "r²SCAN", "program": "dft", "known_error": "In our tests on 74 crystals, 83 quadrupole couplings of various elements lay typically 10% from the measured ones, and within 25% four times in five, though small ones can be far off."}, "notes": ["The gradients are for atoms at rest. Vzz is the tensor's principal value of largest size. A coupling is the size of eQVzz/h, for the isotope's tabulated quadrupole moment Q (Stone, IAEA, INDC(NDS)-0833, 2021).", "Spin–orbit coupling is left out, which can move the gradients at and beside Ta. In our tests it moved some heavy elements' by next to nothing, and Bi's in Bi₂Se₃ by over half."], "caution": "Some of these results are doubtful; see the notes after them.", "structure": {"cell": {"a": 3.184, "c": 13.521}, "sites": [["Ta", "4f", "1/3", "2/3", 0.5925], ["Ga", "2c", "1/3", "2/3", 0.25], ["B", "2a", 0, 0, 0]], "relaxed_in": "r²SCAN", "starting_structure": "a calculated one from the Open Quantum Materials Database"}, "values": {"sites": {"Ta": {"Vzz_1e21_V_per_m2": 9.56, "asymmetry": 0.0, "isotope": "181Ta", "quadrupole_coupling_size_MHz": 733, "highest_NQR_line_MHz": 157}, "Ga": {"Vzz_1e21_V_per_m2": -13.5, "asymmetry": 0.0, "Vzz_axis": "along c", "isotope": "69Ga", "quadrupole_coupling_size_MHz": 55.9, "highest_NQR_line_MHz": 28.0}, "B": {"Vzz_1e21_V_per_m2": 0.07, "asymmetry": 0.0, "isotope": "11B", "quadrupole_coupling_size_MHz": 0.072, "highest_NQR_line_MHz": 0.036}}}, "ground_state": {"method": "r²SCAN", "program": "dft", "energy_above_hull_meV_per_atom": 72, "magnetic_order": "none"}, "notes_on_the_results": {"notes": ["By Löwdin's projections, Ga's p orbital along the axis of Vzz holds 0.99 electrons, and the two across it 0.66 each on average. These counts move charge from anions to cations, so they compare only between sites with like neighbours, and to about 0.03 electron. In our tests such counts followed large changes of a gradient, but not always those of about 10%.", "At Ta and B, a coarser mesh of k-points may change the gradient by up to a quarter, or by 0.04 × 10²¹ V/m² where it is small."]}, "run_times": {"this_property": ["r²SCAN single point with electric field gradients (8 atoms, 4,056 k-points): 13 s on 16 vCPUs (AMD EPYC).", "r²SCAN single point with electric field gradients (8 atoms, 2,000 k-points): 19 s on 4 vCPUs (AMD EPYC).", "r²SCAN single point (8 atoms, 1,024 k-points): 14 s on 4 vCPUs (AMD EPYC).", "Together these used 5.7 vCPU-minutes."]}}